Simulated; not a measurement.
{"formula": "K3VS4", "space_group": "Pnma", "property": "effective masses", "method": {"name": "r²SCAN+rVV10 without spin–orbit coupling or phonons, as the bare bands' conductivity masses, averaged over each edge's carriers at 300 K", "program": "The DFT code and BoltzTraP2 26.3.1"}, "notes": ["A carrier's mass is the harmonic mean over directions.", "The distance to the next band is the least at one k-point, among the states within 0.1 eV of the edge.", "The remaining notes are on the crystal's structure and ground state.", "The gap in r²SCAN+rVV10 is typically 20 to 30% too narrow, by our tests."], "caution": "Some of these results are doubtful; see the notes after them.", "structure": {"cell": {"a": 9.075, "b": 10.456, "c": 9.077}, "sites": [["K", "4c", 0.1398, 0.25, 0.0886], ["K", "8d", 0.0507, 0.5437, 0.2924], ["V", "4c", 0.2163, 0.25, 0.5165], ["S", "4c", -0.0024, 0.25, 0.4232], ["S", "4c", 0.199, 0.25, 0.752], ["S", "8d", 0.1692, 0.5805, 0.9494]], "relaxed_in": "r²SCAN+rVV10", "starting_structure": "a measured one from the Crystallography Open Database"}, "values": {"electron_mass_mₑ": 3.0, "electron_masses_by_direction_mₑ": {"along a": 2.1, "along c": 3.5, "along b": 4.4}, "electron_density_of_states_mass_mₑ": 3.1, "effective_density_of_conduction_states_at_300_K_per_cm3": 1.4e+20, "conduction_bottom_at": "Γ", "distance_to_the_next_conduction_band_eV": 0.0, "hole_mass_mₑ": 2.3, "hole_masses_by_direction_mₑ": {"along b": 1.8, "along a": 2.0, "along c": 4.4}, "hole_density_of_states_mass_mₑ": 2.1, "effective_density_of_valence_states_at_300_K_per_cm3": 7.7e+19, "valence_top_at": "Γ", "distance_to_the_next_valence_band_eV": 0.05}, "ground_state": {"method": "r²SCAN+rVV10", "program": "dft", "energy_above_hull_meV_per_atom": 0, "magnetic_order": "none"}, "notes_on_the_results": {"on_the_method": {"known_error": "We have no test on bands as narrow as its electrons', whose masses depend strongly on the functional, and whose real carriers often hop as small polarons, while in our tests the holes' masses of nine semiconductors were 13% off HSE06's."}}, "run_times": {"this_property": ["r²SCAN+rVV10 single point with band energies, 6 runs (32 atoms, 3×3×3 k-mesh): from 19 s (bands at 20 k-points) to 1.7 min (bands at 320 k-points) on 16 vCPUs (AMD EPYC), summing to 6.1 min.", "BoltzTraP2, band interpolation and Boltzmann transport (32 atoms, 18 bands, 306 irreducible k-points): 7 s on 4 vCPUs (Intel Xeon).", "Together these used 98 vCPU-minutes."]}}